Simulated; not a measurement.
{"formula": "C18H24CuN2O12", "space_group": "P-1", "property": "band gap and magnetic moments under pressure", "method": {"name": "r²SCAN+rVV10, from cells of slightly less and more volume with the shape and atoms relaxed, at 0 K", "program": "dft", "known_error": "In our tests of r²SCAN on nine mostly stiff crystals without moments, the gap's dE/d ln V was on average 1.0 eV from the measured one and its dE/dP 7 meV per GPa, though a soft crystal's error per GPa can be many times that, and those tests say nothing of a magnet's slopes."}, "notes": ["Its molecules, chains or layers are only weakly bound to one another, so the modulus, and any slope per GPa, is rough.", "The remaining notes are on the crystal's structure and ground state.", "r²SCAN binds monovalent Cu in oxides too weakly against divalent Cu and the metal, by about 0.1 eV for each Cu atom in our test against measurement. So it makes Cu₂O unstable against CuO and Cu, though the real one is stable.", "Without a U, the gap in r²SCAN+rVV10 of a compound with moments on an open d shell can be several times too narrow.", "r²SCAN+rVV10 can choose the wrong magnetic order, or give one to a crystal that really has none."], "caution": "The crystal's structure or ground state is in some doubt; see the notes after the results.", "values": {"gap_slope_with_pressure_meV_per_GPa": null, "gap_slope_with_log_volume_eV": null, "least_direct_gap_slope_with_log_volume_eV": -1.49, "log_moment_slope_with_log_volume": null, "hydrostatic_bulk_modulus_GPa": 16.9}, "structure": {"cell": {"a": 4.758, "b": 9.347, "c": 11.648, "alpha": 75.83, "beta": 83.51, "gamma": 82.66}, "sites": [["N", "2i", 0.3346, 0.1599, 0.5937], ["H", "2i", 0.0549, 0.4651, 0.8541], ["H", "2i", -0.0008, 0.517, 0.6284], ["H", "2i", 0.1013, 0.2793, 0.1453], ["H", "2i", 0.1477, 0.6629, 0.108], ["H", "2i", 0.1762, 0.0846, 0.6239], ["H", "2i", 0.2849, 0.6337, 0.3012], ["H", "2i", 0.3065, 0.6836, 0.6593], ["H", "2i", 0.3328, 0.6299, 0.9104], ["H", "2i", 0.3251, 0.1373, 0.4227], ["H", "2i", 0.3487, 0.1885, 0.7634], ["H", "2i", 0.4065, 0.2004, 0.2174], ["H", "2i", 0.5372, 0.5148, 0.8554], ["Cu", "1a", 0, 0, 0], ["C", "2i", 0.0576, 0.5367, 0.5332], ["C", "2i", 0.0964, 0.0522, 0.2245], ["C", "2i", 0.2642, 0.643, 0.4868], ["C", "2i", 0.2587, 0.1813, 0.1591], ["C", "2i", 0.3644, 0.6799, 0.3663], ["C", "2i", 0.3738, 0.7105, 0.565], ["C", "2i", 0.4141, 0.1765, 0.0391], ["C", "2i", 0.4248, 0.1915, 0.4777], ["C", "2i", 0.4342, 0.2214, 0.6716], ["O", "2i", -0.0096, 0.033, 0.8302], ["O", "2i", 0.0492, 0.0352, 0.3351], ["O", "2i", 0.1153, 0.5704, 0.1658], ["O", "2i", 0.2976, 0.1314, 0.9638], ["O", "2i", 0.3378, 0.5576, 0.8617], ["O", "2i", 0.3448, 0.777, 0.9824]], "relaxed_in": "r²SCAN+rVV10", "starting_structure": "a measured one from the Crystallography Open Database"}, "ground_state": {"method": "r²SCAN+rVV10", "program": "dft", "energy_above_hull_meV_per_atom": 158, "band_gap_eV": 1.53, "magnetic_order": "ferromagnetic", "kind_of_order_is_decided_in_this_method": false}, "notes_on_the_results": {"notes": ["With 2% less and more volume (steps of 0.02 in ln V), and the shape and atoms relaxed, in the same magnetic order, the pressure changes by +0.37 and −0.31 GPa, which is a bulk modulus of 16.9 GPa. Each 1% of volume changes a by 0.18%, b by 0.40% and c by 0.30%, and the angles too.", "The r²SCAN+rVV10 gap changes by +27 meV when squeezed and by −38 meV when stretched. Those make no single slope, as the bottom of the conduction bands moves to another k-point when stretched. The squeezed side alone gives a dE/d ln V of −1.33 eV and the stretched side −1.89, and neither counts as a result.", "The least direct gap changes by +28 meV when squeezed and by −32 meV when stretched, so its dE/d ln V is −1.49 eV and its dE/dP is 87.8 meV per GPa.", "The moments are too weak for a slope, at 0.020 μB per atom. From the squeezed cell to the stretched one, the integral of the spin density's size is 0.020, 0.020 and 0.020 μB per atom.", "The remaining notes are on the crystal's structure and ground state.", "Its volume ends 7% smaller than in the measured structure from which it began. The calculation leaves out thermal and zero-point expansion.", "The magnetic order is undecided, since the lowest states are too close to rank with confidence."]}, "run_times": {"this_property": ["r²SCAN+rVV10 relaxation in a fixed cell, 11 runs (57 atoms, 84 k-points, spin-polarised): from 57 s (1 step) to 4.8 min (10 steps) on 16 vCPUs (Intel Xeon), summing to 35 min.", "r²SCAN+rVV10 single point with band energies, 3 runs (57 atoms, 84 k-points, spin-polarised): from 57 s (bands at 42 k-points) to 1.7 min (bands at 51 k-points) on 16 vCPUs (Intel Xeon), summing to 4.3 min.", "Together these used 11 vCPU-hours."]}}